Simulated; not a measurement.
{"material": "amorphous SiO₂/largely crystalline HfO₂ with an oxide layer of 50% Lu and 50% Pm", "family": "dipole layers between amorphous silica and largely crystalline hafnia", "design": {"dopant": "Lu", "codopant": "Pm", "share": 50}, "added_cations_1e14_per_cm2": {"Lu": 3.63, "Pm": 3.63}, "method": "Learned potentials made this structure. NEP89 quenched the two films, and PET-MAD relaxed them, and then, with every mass set to 25 u, melted the middle of the stack at 5000 K, held it at 3200 K for 4.5 ps, cooled it to 1400 K in 9 ps and then to 100 K, and relaxed it. r²SCAN in our DFT code at 500 eV (PAW, Γ point, dipole correction) then relaxed it for up to 12 steps, towards 0.12 eV/Å. Atoms tagged 0 stayed where the potentials put them, and those tagged 2 moved as one body. The undoped stacks' and crystalline oxides' values were calculated beforehand in our DFT code, with the same PAW files. A threshold shift is the vacuum step of a blank, which is the same stack with a layer of HfO₂, less this stack's. The learned potential is poor for open 4f shells, so it melted La in place of Pm, and only the DFT relaxation tells the two apart. There Pm is trivalent, with its 4f electrons held in the core, so their levels are left out of the gap.", "check_against_measurements": "This method missed its check: for six elements, differences between mean shifts were 0.32 V off, where 0.25 was allowed and predicting no change gives 0.44. That supports a large change's direction, and not its size. The other quantities are unchecked. No measured shift was compared for Lu. No measured shift was compared for Pm.", "limits": "There is no silicon channel, gate metal or fixed charge, and the layer was put at the interface by hand. The potentials have no explicit long-range electrostatics. PET-MAD's energies favour large dipoles more than r²SCAN's do, so it probably exaggerates differences between layers. The slab's free faces can set its gap. The melt's height is fixed by an assumed volume for each oxide, which the added thickness mostly repeats.", "note": "This is one small glass. Its step scatters from glass to glass by 0.6 to 1.2 V, depending on the layer, so only the mean of many is a prediction. A state's shares are as our DFT code divides it among the atoms, and another division would give other shares.", "caution": "Some of these results are doubtful; see the notes after them.", "zero_of_the_shifts": "The blank only adds HfO₂ to HfO₂, which should shift nothing, yet its vacuum step lies 0.26 ± 0.05 V from that of the stack with no layer, for an unknown cause. So the zero of these shifts is unsure by about that much, and those from the blank were mostly more negative than the measured ones.", "threshold_shift_of_all_cells_V": {"mean": -0.48, "standard_error": 0.073, "cells": 127, "mean_from_the_stack_with_no_layer": -0.215}, "r2SCAN": {"vacuum_step_hafnia_less_silica_eV": -1.264, "slab_gap_eV": 4.294, "highest_filled_state_shares": {"O": 0.94, "Si": 0.0, "Hf": 0.05, "Pm": 0.01, "Lu": 0.0}, "lowest_empty_state_shares": {"O": 0.62, "Si": 0.23, "Hf": 0.05, "Pm": 0.07, "Lu": 0.03}, "threshold_shift_V": -1.121, "largest_force_left_eV_per_angstrom": 0.104, "dopants": {"Lu": {"effective_coordination_number": 4.69, "oxygen_bond_angstrom": 2.163, "share_of_its_oxygens_on_Si": 0.72, "share_of_its_oxygens_on_Hf": 0.22}, "Pm": {"effective_coordination_number": 5.1, "oxygen_bond_angstrom": 2.352, "share_of_its_oxygens_on_Si": 0.68, "share_of_its_oxygens_on_Hf": 0.53}}, "Si_O_Si_bridges": 37, "oxygens_on_one_Si": 22, "O_O_bonds": 0}, "structure_from_the_learned_potentials": {"cell_angstrom": [10.5, 10.5, 29.0], "elements": "O Si Si Si O O O Si O O O Si Si O Si O Si Si Si O Si O O Si O O O Si Si O O O O O Si O O Si O O Si O O O O Si O O Si O O O O Si O Si O O O Si Si O O Si O O O O O O O O Hf O O Hf O O O O Hf O O Hf Hf O Hf O O O Hf O Hf O O O O O Hf O Hf O O O Hf O O Hf O O Hf Hf O O Hf O O O O Hf Hf O O O O Hf O Hf O O Hf O O O Hf O O O Hf O Hf O O Hf O O Pm O O Lu O Lu O O Pm Pm Lu Lu O O O Pm O O", "tags": "11100011111001000110111001011001110001011000001100101011000001110010000121212211121221122211111221212111221211112122221122111122221211222222112111111111111111111111", "positions_angstrom": [[3.99, 5.429, 11.846], [3.814, 3.896, 11.338], [6.482, 7.244, 9.019], [1.159, 3.825, 5.833], [6.919, 7.622, 5.848], [6.469, 1.469, 6.07], [10.314, 4.127, 9.76], [7.571, 5.859, 11.65], [8.884, 6.286, 14.687], [9.339, 0.559, 10.11], [1.094, 9.572, 14.106], [8.874, 3.632, 6.158], [10.361, 4.846, 8.333], [5.138, 9.485, 16.384], [3.841, 4.795, 5.637], [1.033, 4.197, 7.419], [7.846, 0.888, 6.747], [1.706, 8.062, 13.871], [4.816, 9.745, 9.745], [4.77, 3.497, 5.238], [6.677, 2.806, 11.918], [1.19, 0.352, 10.649], [6.649, 6.864, 12.559], [8.081, 8.376, 6.732], [1.217, 0.791, 8.069], [9.11, 6.156, 12.012], [1.856, 8.238, 7.25], [2.976, 3.128, 16.652], [0.32, 0.058, 9.32], [8.982, 2.022, 6.452], [10.392, 9.069, 8.702], [2.444, 3.105, 11.699], [4.008, 9.834, 11.103], [5.062, 2.918, 11.842], [2.26, 1.358, 6.967], [3.602, 4.779, 7.236], [3.718, 9.927, 8.46], [8.115, 2.507, 16.543], [2.317, 4.683, 5.044], [7.42, 2.249, 10.553], [7.692, 0.822, 9.876], [7.567, 8.204, 8.292], [1.594, 2.268, 5.818], [10.159, 4.002, 5.207], [4.715, 6.122, 5.315], [6.066, 3.047, 6.121], [5.2, 8.568, 13.48], [6.262, 10.476, 10.066], [0.318, 7.854, 7.726], [0.245, 6.421, 8.499], [2.676, 7.745, 15.123], [8.157, 9.908, 6.191], [9.628, 1.764, 16.651], [4.162, 3.597, 8.178], [0.594, 6.988, 13.534], [6.482, 7.719, 13.993], [7.372, 3.883, 5.596], [3.384, 2.216, 7.779], [7.768, 0.681, 8.333], [3.17, 9.232, 7.084], [5.41, 7.195, 6.325], [4.017, 3.972, 9.706], [7.147, 6.254, 10.108], [9.854, 5.973, 13.479], [5.585, 6.609, 7.84], [2.811, 0.039, 6.19], [5.326, 8.126, 9.829], [9.612, 7.793, 6.605], [8.996, 4.578, 7.481], [4.389, 8.449, 6.393], [5.712, 3.369, 7.692], [7.625, 8.811, 14.456], [4.123, 0.004, 23.527], [4.272, 0.196, 18.498], [5.596, 0.006, 22.142], [2.841, 10.332, 19.85], [2.831, 8.762, 23.899], [8.116, 7.004, 21.948], [6.834, 8.724, 20.3], [6.124, 6.774, 15.25], [0.637, 1.779, 18.298], [8.119, 3.505, 21.949], [9.447, 6.82, 18.041], [4.124, 3.505, 23.53], [6.708, 5.258, 22.434], [4.908, 2.668, 19.389], [0.312, 5.306, 18.582], [5.591, 7.006, 22.14], [0.024, 1.755, 23.95], [0.024, 8.756, 23.953], [5.698, 1.592, 17.972], [1.683, 5.212, 20.22], [8.154, 3.653, 19.863], [7.367, 1.761, 20.315], [10.489, 1.761, 13.813], [2.87, 0.006, 21.941], [5.271, 8.754, 23.955], [4.148, 8.704, 20.026], [9.376, 3.505, 23.53], [4.217, 5.441, 19.765], [1.457, 5.26, 22.428], [1.849, 1.671, 20.146], [6.876, 10.444, 18.343], [2.379, 3.354, 18.196], [1.461, 1.757, 22.427], [0.34, 7.008, 22.137], [1.448, 7.06, 18.347], [6.711, 1.755, 22.435], [1.57, 8.788, 20.256], [1.64, 10.296, 18.078], [5.47, 8.832, 18.399], [8.034, 6.951, 19.73], [5.596, 3.506, 22.143], [9.359, 5.359, 20.004], [1.46, 8.758, 22.426], [0.345, 0.007, 22.136], [0.022, 5.257, 23.953], [5.269, 5.256, 23.956], [2.527, 8.287, 12.49], [3.366, 3.737, 19.942], [9.373, 7.006, 23.53], [8.122, 10.499, 21.95], [6.926, 5.211, 20.276], [9.314, 8.59, 19.903], [7.442, 3.059, 17.935], [8.148, 10.374, 19.881], [2.868, 3.508, 21.946], [9.378, 0.003, 23.529], [8.082, 5.258, 23.903], [8.084, 1.758, 23.905], [0.168, 8.71, 18.46], [2.828, 5.261, 23.899], [7.015, 1.41, 16.1], [9.764, 9.036, 16.638], [6.709, 8.756, 22.433], [2.864, 7.015, 21.944], [0.343, 3.508, 22.137], [2.832, 1.758, 23.898], [4.12, 7.007, 23.528], [5.272, 1.755, 23.956], [3.02, 7.012, 19.71], [4.049, 7.4, 17.875], [8.082, 8.755, 23.906], [10.469, 3.339, 15.204], [7.275, 4.325, 11.996], [0.34, 4.566, 16.733], [0.19, 2.834, 11.549], [10.053, 3.226, 19.062], [8.489, 3.577, 15.425], [8.257, 7.402, 16.322], [3.361, 4.53, 16.004], [4.361, 7.5, 11.825], [9.871, 0.383, 19.002], [4.249, 2.085, 16.588], [9.514, 10.462, 14.828], [3.004, 10.18, 16.09], [4.117, 6.483, 16.03], [2.438, 10.489, 12.352], [6.915, 7.412, 18.051], [7.118, 1.782, 13.063], [10.488, 4.463, 13.49], [5.799, 0.344, 14.304], [1.669, 2.2, 16.171], [3.587, 0.538, 14.027]]}, "structure_after_r2SCAN": {"cell_angstrom": [10.5, 10.5, 29.0], "elements": "O Si Si Si O O O Si O O O Si Si O Si O Si Si Si O Si O O Si O O O Si Si O O O O O Si O O Si O O Si O O O O Si O O Si O O O O Si O Si O O O Si Si O O Si O O O O O O O O Hf O O Hf O O O O Hf O O Hf Hf O Hf O O O Hf O Hf O O O O O Hf O Hf O O O Hf O O Hf O O Hf Hf O O Hf O O O O Hf Hf O O O O Hf O Hf O O Hf O O O Hf O O O Hf O Hf O O Hf O O Pm O O Lu O Lu O O Pm Pm Lu Lu O O O Pm O O", "tags": "11100011111001000110111001011001110001011000001100101011000001110010000121212211121221122211111221212111221211112122221122111122221211222222112111111111111111111111", "positions_angstrom": [[3.855, 5.39, 11.856], [3.782, 3.854, 11.338], [6.482, 7.237, 9.007], [1.159, 3.825, 5.833], [6.919, 7.622, 5.848], [6.469, 1.469, 6.07], [10.302, 4.116, 9.747], [7.532, 5.799, 11.56], [8.723, 6.136, 14.491], [9.301, 0.554, 10.119], [0.972, 9.524, 14.03], [8.874, 3.632, 6.158], [10.361, 4.846, 8.333], [5.012, 9.446, 16.145], [3.841, 4.795, 5.637], [1.033, 4.197, 7.419], [7.846, 0.888, 6.747], [1.581, 8.018, 13.764], [4.804, 9.748, 9.746], [4.77, 3.497, 5.238], [6.668, 2.765, 11.902], [1.142, 0.44, 10.604], [6.55, 6.814, 12.388], [8.081, 8.376, 6.732], [1.217, 0.791, 8.069], [9.062, 6.193, 11.866], [1.856, 8.238, 7.25], [2.772, 2.983, 16.399], [0.278, 0.076, 9.295], [8.982, 2.022, 6.452], [10.392, 9.069, 8.702], [2.444, 3.007, 11.67], [3.938, 9.805, 11.068], [5.058, 2.944, 11.857], [2.26, 1.358, 6.967], [3.602, 4.779, 7.236], [3.718, 9.927, 8.46], [7.902, 2.354, 16.25], [2.317, 4.683, 5.044], [7.37, 2.291, 10.483], [7.661, 0.844, 9.871], [7.567, 8.204, 8.292], [1.594, 2.268, 5.818], [10.159, 4.002, 5.207], [4.715, 6.122, 5.315], [6.066, 3.047, 6.121], [5.072, 8.51, 13.32], [6.232, 10.499, 10.074], [0.318, 7.854, 7.726], [0.245, 6.421, 8.499], [2.601, 7.736, 14.981], [8.157, 9.908, 6.191], [9.406, 1.577, 16.342], [4.162, 3.597, 8.178], [0.492, 6.9, 13.528], [6.37, 7.67, 13.792], [7.372, 3.883, 5.596], [3.384, 2.216, 7.779], [7.768, 0.681, 8.333], [3.17, 9.232, 7.084], [5.41, 7.195, 6.325], [4.014, 3.956, 9.709], [7.116, 6.156, 10.012], [9.761, 5.891, 13.327], [5.585, 6.609, 7.84], [2.811, 0.039, 6.19], [5.338, 8.132, 9.819], [9.612, 7.793, 6.605], [8.996, 4.578, 7.481], [4.389, 8.449, 6.393], [5.712, 3.369, 7.692], [7.512, 8.783, 14.213], [3.87, -0.183, 23.242], [4.075, 0.022, 18.267], [5.342, -0.182, 21.858], [2.608, 10.156, 19.575], [2.577, 8.574, 23.615], [7.862, 6.816, 21.663], [6.595, 8.556, 20.02], [6.018, 6.723, 15.046], [0.431, 1.619, 18.023], [7.866, 3.317, 21.664], [9.253, 6.667, 17.778], [3.87, 3.317, 23.245], [6.454, 5.07, 22.149], [4.687, 2.503, 19.119], [0.1, 5.142, 18.31], [5.337, 6.818, 21.855], [-0.229, 1.567, 23.666], [-0.23, 8.568, 23.668], [5.505, 1.412, 17.716], [1.449, 5.04, 19.946], [7.926, 3.474, 19.58], [7.115, 1.578, 20.023], [10.378, 1.64, 13.534], [2.617, -0.182, 21.657], [5.018, 8.566, 23.67], [3.909, 8.531, 19.778], [9.122, 3.317, 23.246], [3.984, 5.266, 19.496], [1.204, 5.072, 22.143], [1.613, 1.495, 19.868], [6.7, 10.268, 18.071], [2.158, 3.205, 17.934], [1.207, 1.569, 22.142], [0.086, 6.82, 21.852], [1.243, 6.89, 18.065], [6.457, 1.567, 22.15], [1.327, 8.62, 19.973], [1.446, 10.137, 17.784], [5.278, 8.675, 18.177], [7.817, 6.769, 19.454], [5.342, 3.318, 21.858], [9.131, 5.178, 19.718], [1.206, 8.57, 22.141], [0.091, -0.181, 21.852], [-0.232, 5.069, 23.668], [5.015, 5.069, 23.671], [2.353, 8.245, 12.355], [3.148, 3.556, 19.672], [9.12, 6.818, 23.245], [7.868, 10.311, 21.665], [6.697, 5.032, 19.989], [9.083, 8.418, 19.618], [7.244, 2.911, 17.647], [7.949, 10.205, 19.605], [2.615, 3.32, 21.661], [9.125, -0.185, 23.244], [7.828, 5.07, 23.619], [7.831, 1.57, 23.62], [-0.037, 8.554, 18.191], [2.575, 5.074, 23.614], [6.782, 1.271, 15.845], [9.572, 8.925, 16.372], [6.455, 8.568, 22.148], [2.61, 6.827, 21.659], [0.089, 3.32, 21.853], [2.578, 1.57, 23.614], [3.867, 6.82, 23.243], [5.018, 1.567, 23.671], [2.802, 6.836, 19.428], [3.868, 7.259, 17.615], [7.828, 8.567, 23.621], [10.28, 3.188, 14.94], [7.296, 4.279, 12.01], [0.147, 4.39, 16.472], [0.251, 2.777, 11.448], [9.818, 3.04, 18.778], [8.297, 3.422, 15.136], [8.086, 7.302, 16.09], [3.186, 4.386, 15.761], [4.202, 7.453, 11.702], [9.675, 0.212, 18.737], [4.026, 1.928, 16.391], [9.38, 10.341, 14.595], [2.896, 10.098, 15.919], [3.992, 6.341, 15.78], [2.337, 10.478, 12.306], [6.71, 7.252, 17.789], [7.051, 1.616, 12.947], [10.386, 4.376, 13.266], [5.671, 0.196, 14.129], [1.473, 2.051, 15.904], [3.508, 0.479, 13.937]]}, "notes_on_the_results": {"known_limit": "Where our DFT code holds a lanthanide's 4f shell in the core, it uses pslibrary's PAW files with an added f projector. That projector was set by agreement with VASP, so a repeat in VASP isn't wholly independent. "}, "run_times": ["melt and quench of 2 cells with the learned potential PET-MAD, 64 runs (164 atoms): 2,799 to 5,466 s each on 4 vCPUs (AMD EPYC, Intel Xeon).", "r²SCAN relaxation in our DFT code, 128 runs (164 atoms): 192 to 1,588 s each on 16 vCPUs (AMD EPYC, Intel Xeon).", "HSE06 single point in our DFT code, 4 runs (164 atoms): 889 to 1,066 s each on 16 vCPUs (Intel Xeon)."]}